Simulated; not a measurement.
{"formula": "ScZrTi2As2", "space_group": "I4mm", "property": "Bader charges", "method": {"name": "r²SCAN, with Bader's analysis of the density", "program": "our DFT code", "known_error": "In our tests on over 100 crystals, our DFT code's and VASP's mean charges of an element differed by 0.01 e in the median, and by about 0.3 e at most, in perchlorates, where our DFT code's match a calculation with all the electrons."}, "notes": ["Sites are numbered by element in the order of the structure's list, and are given only where an element's atoms differ by 0.05 e or more.", "A Bader charge is not an oxidation state: in a salt it's usually smaller, and in an alloy it also counts how the atoms share the space.", "Our own script averages the atoms' charges, and gives any maximum of the density on a bond between two like atoms of a non-metal or metalloid to those atoms.", "Electrons between the atoms, as in an electride, count as an atom's unless the density has a maximum there."], "caution": "The crystal's structure or ground state is in some doubt; see the notes after the results.", "structure": {"cell": {"a": 3.799, "c": 14.786}, "sites": [["Sc", "2a", 0, 0, 0], ["Zr", "2a", 0, 0, 0.3566], ["Ti", "4b", 0, 0.5, 0.1793], ["As", "2a", 0, 0, 0.5476], ["As", "2a", 0, 0, 0.8103]], "relaxed_in": "r²SCAN", "starting_structure": "a calculated one, made by putting other elements into a structure from the Materials Project or the Crystallography Open Database and relaxing it with the learned potential PET-OMat"}, "values": {"mean_charges_e": {"Sc": 1.47, "Zr": 1.19, "Ti": 0.68, "As": -2.01}, "charges_of_unlike_sites_e": {"As1": -1.98, "As2": -2.04}, "mean_basin_volumes_Å3": {"Sc": 11.7, "Zr": 17.0, "Ti": 13.3, "As": 25.7}}, "ground_state": {"method": "r²SCAN", "program": "our DFT code", "energy_above_hull_meV_per_atom": 0, "magnetic_order": "antiferromagnetic"}, "notes_on_the_results": {"notes": ["The remaining notes are on the crystal's structure and ground state.", "Only some starts reach its moments, and DFT often gives such a metal moments that the real one lacks, so this one's may not be real.", "In its magnetic order, a distortion shifts atoms by up to 0.03 Å, which is averaged out in the structure that is given."]}, "run_times": {"this_property": ["Our DFT code, r²SCAN single point with Bader charges (24 atoms, 200 k-points, spin-polarised): 4.4 min on 16 vCPUs (AMD EPYC)."]}}